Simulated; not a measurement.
{"formula": "Na2Co2TeO6", "space_group": "C2/m", "property": "relaxed structure and formation energy", "method": {"name": "r²SCAN+U (U = 2.3 eV on Co)", "program": "dft", "known_error": "On oxides and halides with a U in our tests, it missed measured formation enthalpies by 0.03 eV per atom and volumes by 1% on average. Its competing phases and elements may have used any of our builds. Put on one zero, their energies agreed within 0.13 meV per atom in nine of ten, but about one magnetic run in fifty ended in another state."}, "notes": ["A learned potential took the relaxation's first steps, and DFT finished it. No distortion of lower symmetry was looked for, except any that an order of spins or orbitals brings, so the crystal may be unstable against one.", "The values with spin–orbit coupling rest on a further run, with no atom moved and the spins started along c. All the others leave it out.", "The hull is built from a list of measured and predicted phases of these elements, in the same method. Most of those were relaxed by a learned potential and then loosely by DFT, which in a few left the potential's cell as it was.", "The energies of the metals with a U, and of O₂, F₂ and Cl₂, each have a shift that is fitted to measured formation enthalpies.", "A label such as O1 counts that element's sites, in the structure's order.", "The formation energy is relative to bcc Na, Co's fitted energy, trigonal Te and O₂'s fitted energy.", "Our list of phases has no other structure of this formula, so none was compared.", "Its gap is called direct or indirect in the zone of the magnetic cell, which is twice as large as the crystal's primitive cell and folds its bands.", "In our tests on oxides, the gap in r²SCAN with a U missed measured ones by 0.5 eV on average, and was about as often too wide as too narrow.", "r²SCAN+U can choose the wrong magnetic order, or give one to a crystal that really has none."], "caution": "Some of these results are doubtful; see the notes after them.", "values": {"formation_energy_eV_per_atom": -1.55, "energy_above_hull_meV_per_atom": 0, "band_gap_eV": 2.18, "gap_is_direct": true, "least_direct_gap_eV": 2.18, "density_g_per_cm3": 4.87, "volume_Å3_per_atom": 12.0, "magnetic_order": "antiferromagnetic", "kind_of_order_is_decided_in_this_method": true, "net_moment_μB_per_formula_unit": 0.0, "formation_energy_with_spin_orbit_eV_per_atom": -1.544, "band_gap_with_spin_orbit_eV": 2.18, "dimensions_of_bonding": 3, "is_polar": false, "nearest_neighbours_Å": {"Te–O": 1.94, "Co–O": 2.1, "Na–O": 2.4}, "neighbours": {"Na": "6 O (2 at 2.40, 2 at 2.41 and 2 at 2.42 Å) [NaO₆ octahedron, angles 71 to 104°]", "Co": "6 O (2 at 2.10, 2 at 2.11 and 2 at 2.16 Å) [CoO₆ octahedron, angles 78 to 100°]", "Te": "6 O (2 at 1.94 and 4 at 1.95 Å) [TeO₆ octahedron, angles 86 to 94°]", "O1": "1 Te at 1.94 Å, 2 Co at 2.11 Å and 2 Na at 2.40 Å", "O2": "1 Te at 1.95 Å, 2 Co at 2.10 and 2.16 Å and 2 Na at 2.41 and 2.42 Å"}, "shortest_distances_of_other_pairs_Å": {"Co–Co": 2.98, "Na–Na": 2.98, "Na–Co": 3.21}, "lowest_mixture_of_other_formulas": [{"formula": "Co3O4", "space_group": "Fd-3m", "share_of_atoms": 0.424, "formation_energy_eV_per_atom": -1.309, "structure_is_from": "the Materials Project"}, {"formula": "Na2TeO3", "space_group": "P2_1/c", "share_of_atoms": 0.364, "formation_energy_eV_per_atom": -1.7, "structure_is_from": "the Materials Project"}, {"formula": "Na2TeO4", "space_group": "P4_122", "share_of_atoms": 0.212, "formation_energy_eV_per_atom": -1.643, "structure_is_by_analogy": true}], "energy_above_that_mixture_meV_per_atom": -28}, "structure": {"cell": {"a": 5.368, "b": 9.081, "c": 5.749, "beta": 109.62}, "sites": [["Na", "4g", 0, 0.1781, 0], ["Co", "4h", 0, 0.3358, 0.5], ["Te", "2c", 0, 0, 0.5], ["O", "4i", 0.2322, 0, 0.3041], ["O", "8j", 0.2201, 0.1569, 0.6961]], "relaxed_in": "r²SCAN+U (U = 2.3 eV on Co)", "before_relaxation": {"source": "a calculated one from the Open Quantum Materials Database", "space_group": "C2/m", "cell": {"a": 5.345, "b": 9.098, "c": 5.751, "beta": 109.65}, "sites": [["Na", "4g", 0, 0.1775, 0], ["Co", "4h", 0, 0.3355, 0.5], ["Te", "2c", 0, 0, 0.5], ["O", "4i", 0.233, 0, 0.301], ["O", "8j", 0.2217, 0.1578, 0.6992]]}}, "notes_on_the_results": {"notes": ["Through its 6 O, Na shares edges with 3 Na, 4 Co and 2 Te, and corners with 4 Co and 2 Te. Through its 6 O, Co shares edges with 4 Na, 3 Co and 3 Te, and corners with 4 Na. Through its 6 O, Te shares edges with 4 Na and 6 Co, and corners with 4 Na.", "Occupations of the d shells' natural orbitals, out of 1 for each spin, with U = 2.3 eV on Co: Co, majority 1.00 × 5 and minority 0.99 × 2, 0.13, 0.12, 0.03.", "The electrons with a U may settle in several states, and this is the lowest that a search found in this cell."]}, "run_times": {"relaxation_and_ground_state": ["The learned potential PET-OMat, first guess at the structure, which DFT may not use (11 atoms): 7 s on 4 vCPUs (AMD EPYC).", "r²SCAN+U single point, 17 runs: from 11 s (11 atoms, 84 k-points, light settings) to 39 s (11 atoms, 84 k-points, spin-polarised) on 4 vCPUs (Intel Xeon), summing to 7.8 min.", "r²SCAN+U single point, 7 runs (spin-polarised): from 9 s (22 atoms, 40 k-points, light settings) to 41 s (22 atoms, 144 k-points) on 16 vCPUs (Intel Xeon), summing to 2.3 min.", "r²SCAN+U search for the lowest filling of the orbitals, 2 runs (spin-polarised, light settings): 22 s (22 atoms, 12 k-points) and 2.5 min (11 atoms, 3×3×3 k-mesh) on 4 vCPUs (Intel Xeon).", "r²SCAN+U relaxation (11 atoms, 84 k-points, spin-polarised, 5 steps): 18 s on 16 vCPUs (Intel Xeon).", "r²SCAN+U single point with band energies, 3 runs (22 atoms, spin-polarised): from 16 s (32 k-points, bands at 13 k-points) to 83 s (144 k-points, bands at 148 k-points) on 16 vCPUs (Intel Xeon), summing to 2.1 min.", "r²SCAN+U+SOC single point with band energies (22 atoms, 32 k-points, bands at 13 k-points): 45 s on 16 vCPUs (Intel Xeon).", "Together these used 2.2 vCPU-hours."]}}